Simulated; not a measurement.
{"formula": "NaTl2MgBr5", "space_group": "Cmc2_1", "property": "orbital make-up of the electronic states", "method": {"name": "r²SCAN+rVV10, with Löwdin's projections of the states", "program": "our DFT code", "known_error": "In our tests on 61 crystals, our DFT code and VASP agreed within 0.05 eV on a centre and 1 point on a share nine times in ten, but another choice of orbitals often changes a share by 10 to 60% of itself, and typically moves a centre by 0.1 eV, or by 0.3 for an early metal's d and 0.7 for a metal's p."}, "notes": ["Our DFT code projects the states on free atoms' orbitals, made orthogonal by Löwdin's method, and our own script averages over energy, so counts and shares are approximate.", "A shell's centre is the mean energy of the middle 80% of its filled states, over all its element's atoms, and its marks are the means around their 10% and 90% points. Its count includes its share of the bonds, so a formally empty shell has one too.", "Energies are from the valence-band top, and states are counted down to −17 eV. A shell may have gaps between its marks, so its centre is a mean and needn't be a level. Weight in a distant band can pull a mark far out, and the centre too.", "The shares of the highest filled and the lowest empty state are means over any states that are degenerate with them. Those within 0.3 eV can differ, since a flatter band nearby can outweigh that state.", "The rest of the states lies in shells that aren't named, such as most elements' outer s, or in no orbital, as between the atoms. Most metals' empty p shells aren't projected on, so their neighbours' counts and shares take in part of that weight.", "These states are calculated without spin–orbit coupling, which would split Br 4p and Tl 6p.", "The remaining notes are on the crystal's structure and ground state.", "Without spin–orbit coupling, the gap in r²SCAN+rVV10 of a halide of Tl or Pb is typically about 10% too narrow.", "With spin–orbit coupling a gap in r²SCAN+rVV10 is usually too narrow, so it needn't be nearer the real one than the gap without."], "structure": {"cell": {"a": 4.071, "b": 18.199, "c": 14.797}, "sites": [["Na", "4a", 0, 0.0304, 0], ["Tl", "4a", 0, 0.3569, 0.1581], ["Tl", "4a", 0, 0.4094, 0.7906], ["Mg", "4a", 0, 0.2838, 0.4331], ["Br", "4a", 0, 0.0083, 0.6776], ["Br", "4a", 0, 0.1384, 0.4652], ["Br", "4a", 0, 0.1916, 0.0517], ["Br", "4a", 0, 0.2325, 0.8091], ["Br", "4a", 0, 0.4262, 0.3863]], "relaxed_in": "r²SCAN+rVV10", "starting_structure": "a calculated one from the Alexandria database"}, "values": {"filled_shells": {"Tl 6s": {"electrons_per_atom": 1.9, "centre_eV": -3.57, "lower_mark_eV": -5.0, "upper_mark_eV": -0.5}, "Tl 6p": {"electrons_per_atom": 0.8, "centre_eV": null, "lower_mark_eV": null, "upper_mark_eV": -1.3}, "Br 4p": {"electrons_per_atom": 5.6, "centre_eV": -1.89, "lower_mark_eV": -3.5, "upper_mark_eV": -0.8}}, "shares_within_0.3_eV_of_the_valence_band_top_percent": {"Br 4p": 69, "Tl 6s": 28, "Tl 6p": 2, "the rest": 1}, "shares_within_0.3_eV_of_the_conduction_band_bottom_percent": {"Tl 6p": 81, "Br 4p": 7, "Tl 6s": 1, "the rest": 11}, "shares_of_the_highest_filled_state_percent": {"Br 4p": 66, "Tl 6s": 31, "Tl 6p": 1, "the rest": 1}, "shares_of_the_lowest_empty_state_percent": {"Tl 6p": 82, "Br 4p": 6, "the rest": 11}}, "ground_state": {"method": "r²SCAN+rVV10", "program": "our DFT code", "energy_above_hull_meV_per_atom": 59, "magnetic_order": "none"}, "notes_on_the_results": {"notes": ["Part of Tl 6p lies far down, among the s bands, which pull its lower mark down to −14.1 eV, and can pull its centre too, which comes out at −4.35 eV, so neither is given as a value."]}, "run_times": {"this_property": ["Our DFT code, r²SCAN+rVV10 single point with density of states (18 atoms, 147 k-points, 784-point k-mesh for the density of states): 3.1 min on 16 vCPUs (Intel Xeon)."]}}